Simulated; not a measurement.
{"formula": "BaHfS3", "space_group": "Pnma", "property": "infrared spectrum", "method": {"name": "r²SCAN, from the harmonic vibrations at Γ and the Born charges", "program": "dft", "known_error": "In our tests of r²SCAN on 200 measured infrared and Raman lines of 41 crystals, half of the frequencies were within 1.6% and nine in ten within 7%, soft ones worst, but no intensity was compared with a measurement."}, "notes": ["By symmetry, the optical modes are 10Ag + 5B1g + 10B2g + 5B3g, seen in Raman spectra alone; 9B1u + 4B2u + 9B3u, seen in infrared spectra alone; and 5Au, seen in neither.", "Only a few kinds of bond are examined in naming a mode's motion, so it may also stretch others.", "The lines are at their harmonic, transverse frequencies. Stability away from Γ wasn't calculated. Intensities are areas, averaged over directions and for a mole of the formula as it's written. A relative one has the largest as 100, and is null where symmetry forbids the line. Brackets give the direction of the field that is absorbed. Only the main shares of the kinetic energy are given.", "The values leave out spin–orbit coupling.", "The remaining notes are on the crystal's structure and ground state.", "A crystal with this formula and space group has been made, but this one began from another, predicted structure, and needn't have the same arrangement of atoms.", "The gap in r²SCAN is typically 20 to 30% too narrow, by our tests."], "values": {"infrared_active_lines": 22, "strongest_line_cm-1": 147, "its_intensity_km_per_mol": 1084, "total_intensity_km_per_mol": 2578, "highest_polar_longitudinal_frequency_cm-1": 360, "lines": [{"frequency_cm-1": 41, "symmetry": "Au", "relative_intensity": null, "raman_active": false, "kinetic_energy": "Hf 85%"}, {"frequency_cm-1": 46, "symmetry": "B1u (∥ c)", "relative_intensity": 0, "raman_active": false, "kinetic_energy": "Hf 66%, S 23%"}, {"frequency_cm-1": 53, "symmetry": "Ag", "relative_intensity": null, "raman_active": true, "kinetic_energy": "Ba 83%"}, {"frequency_cm-1": 54, "symmetry": "B1g", "relative_intensity": null, "raman_active": true, "kinetic_energy": "Hf 79%"}, {"frequency_cm-1": 56, "symmetry": "B3g", "relative_intensity": null, "raman_active": true, "kinetic_energy": "Hf 95%"}, {"frequency_cm-1": 58, "symmetry": "Ag", "relative_intensity": null, "raman_active": true, "kinetic_energy": "Hf 50%, Ba 40%"}, {"frequency_cm-1": 63, "symmetry": "B2g", "relative_intensity": null, "raman_active": true, "kinetic_energy": "Hf 53%, Ba 37%"}, {"frequency_cm-1": 63, "symmetry": "B1g", "relative_intensity": null, "raman_active": true, "kinetic_energy": "Ba 76%, Hf 17%"}, {"frequency_cm-1": 63, "symmetry": "B2u (∥ b)", "relative_intensity": 6, "raman_active": false, "kinetic_energy": "Ba 49%, Hf 47%"}, {"frequency_cm-1": 70, "symmetry": "B3u (∥ a)", "relative_intensity": 0, "raman_active": false, "kinetic_energy": "Hf 65%, S 20%, Ba 15%"}, {"frequency_cm-1": 78, "symmetry": "Au", "relative_intensity": null, "raman_active": false, "kinetic_energy": "Ba 95%"}, {"frequency_cm-1": 80, "symmetry": "B3g", "relative_intensity": null, "raman_active": true, "kinetic_energy": "Ba 99%"}, {"frequency_cm-1": 82, "symmetry": "B3u (∥ a)", "relative_intensity": 5, "raman_active": false, "kinetic_energy": "Ba 48%, Hf 31%, S 21%"}, {"frequency_cm-1": 85, "symmetry": "B3u (∥ a)", "relative_intensity": 0, "raman_active": false, "kinetic_energy": "Ba 89%"}, {"frequency_cm-1": 93, "symmetry": "B1u (∥ c)", "relative_intensity": 2, "raman_active": false, "kinetic_energy": "Ba 63%, Hf 20%, S 17%"}, {"frequency_cm-1": 95, "symmetry": "B2g", "relative_intensity": null, "raman_active": true, "kinetic_energy": "Hf 53%, Ba 32%"}, {"frequency_cm-1": 98, "symmetry": "B2g", "relative_intensity": null, "raman_active": true, "kinetic_energy": "Ba 78%"}, {"frequency_cm-1": 106, "symmetry": "Ag", "relative_intensity": null, "raman_active": true, "kinetic_energy": "Hf 59%, Ba 27%"}, {"frequency_cm-1": 108, "symmetry": "B1u (∥ c)", "relative_intensity": 6, "raman_active": false, "kinetic_energy": "Ba 81%"}, {"frequency_cm-1": 115, "symmetry": "Ag", "relative_intensity": null, "raman_active": true, "kinetic_energy": "Hf 43%, Ba 39%, S 18%"}, {"frequency_cm-1": 126, "symmetry": "B2g", "relative_intensity": null, "raman_active": true, "kinetic_energy": "Ba 47%, Hf 43%"}, {"frequency_cm-1": 146, "symmetry": "Au", "relative_intensity": null, "raman_active": false, "kinetic_energy": "S 87%", "motion": "stretches Hf–S"}, {"frequency_cm-1": 147, "symmetry": "B2u (∥ b)", "relative_intensity": 100, "raman_active": false, "kinetic_energy": "S 77%", "motion": "stretches Hf–S"}, {"frequency_cm-1": 162, "symmetry": "Ag", "relative_intensity": null, "raman_active": true, "kinetic_energy": "S 85%"}, {"frequency_cm-1": 169, "symmetry": "B1u (∥ c)", "relative_intensity": 6, "raman_active": false, "kinetic_energy": "S 85%"}, {"frequency_cm-1": 170, "symmetry": "B2g", "relative_intensity": null, "raman_active": true, "kinetic_energy": "S 92%"}, {"frequency_cm-1": 173, "symmetry": "B3u (∥ a)", "relative_intensity": 0, "raman_active": false, "kinetic_energy": "S 85%"}, {"frequency_cm-1": 177, "symmetry": "B3g", "relative_intensity": null, "raman_active": true, "kinetic_energy": "S 99%"}, {"frequency_cm-1": 178, "symmetry": "B1g", "relative_intensity": null, "raman_active": true, "kinetic_energy": "S 91%"}, {"frequency_cm-1": 182, "symmetry": "Au", "relative_intensity": null, "raman_active": false, "kinetic_energy": "S 99%"}, {"frequency_cm-1": 188, "symmetry": "B2u (∥ b)", "relative_intensity": 0, "raman_active": false, "kinetic_energy": "S 96%"}, {"frequency_cm-1": 195, "symmetry": "B3u (∥ a)", "relative_intensity": 38, "raman_active": false, "kinetic_energy": "S 81%"}, {"frequency_cm-1": 203, "symmetry": "Ag", "relative_intensity": null, "raman_active": true, "kinetic_energy": "S 93%"}, {"frequency_cm-1": 206, "symmetry": "B1u (∥ c)", "relative_intensity": 0, "raman_active": false, "kinetic_energy": "S 84%"}, {"frequency_cm-1": 210, "symmetry": "B3g", "relative_intensity": null, "raman_active": true, "kinetic_energy": "S 97%", "motion": "stretches Hf–S"}, {"frequency_cm-1": 212, "symmetry": "B1g", "relative_intensity": null, "raman_active": true, "kinetic_energy": "S 97%", "motion": "stretches Hf–S"}, {"frequency_cm-1": 217, "symmetry": "B2g", "relative_intensity": null, "raman_active": true, "kinetic_energy": "S 97%"}, {"frequency_cm-1": 241, "symmetry": "B2u (∥ b)", "relative_intensity": 2, "raman_active": false, "kinetic_energy": "S 100%", "motion": "stretches Hf–S"}, {"frequency_cm-1": 241, "symmetry": "B3u (∥ a)", "relative_intensity": 15, "raman_active": false, "kinetic_energy": "S 90%", "motion": "stretches Hf–S"}, {"frequency_cm-1": 242, "symmetry": "Au", "relative_intensity": null, "raman_active": false, "kinetic_energy": "S 100%", "motion": "stretches Hf–S"}, {"frequency_cm-1": 244, "symmetry": "B1g", "relative_intensity": null, "raman_active": true, "kinetic_energy": "S 100%", "motion": "stretches Hf–S"}, {"frequency_cm-1": 244, "symmetry": "B3g", "relative_intensity": null, "raman_active": true, "kinetic_energy": "S 100%", "motion": "stretches Hf–S"}, {"frequency_cm-1": 252, "symmetry": "B1u (∥ c)", "relative_intensity": 33, "raman_active": false, "kinetic_energy": "S 69%, Hf 31%", "motion": "stretches Hf–S"}, {"frequency_cm-1": 254, "symmetry": "Ag", "relative_intensity": null, "raman_active": true, "kinetic_energy": "S 81%, Hf 18%", "motion": "stretches Hf–S"}, {"frequency_cm-1": 256, "symmetry": "B2g", "relative_intensity": null, "raman_active": true, "kinetic_energy": "S 86%", "motion": "stretches Hf–S"}, {"frequency_cm-1": 263, "symmetry": "B1u (∥ c)", "relative_intensity": 3, "raman_active": false, "kinetic_energy": "S 95%", "motion": "stretches Hf–S"}, {"frequency_cm-1": 267, "symmetry": "B3u (∥ a)", "relative_intensity": 2, "raman_active": false, "kinetic_energy": "S 93%", "motion": "stretches Hf–S"}, {"frequency_cm-1": 282, "symmetry": "Ag", "relative_intensity": null, "raman_active": true, "kinetic_energy": "S 98%", "motion": "stretches Hf–S"}, {"frequency_cm-1": 293, "symmetry": "B2g", "relative_intensity": null, "raman_active": true, "kinetic_energy": "S 95%", "motion": "stretches Hf–S"}, {"frequency_cm-1": 299, "symmetry": "Ag", "relative_intensity": null, "raman_active": true, "kinetic_energy": "S 94%", "motion": "stretches Hf–S"}, {"frequency_cm-1": 302, "symmetry": "B1u (∥ c)", "relative_intensity": 13, "raman_active": false, "kinetic_energy": "S 95%", "motion": "stretches Hf–S"}, {"frequency_cm-1": 311, "symmetry": "B2g", "relative_intensity": null, "raman_active": true, "kinetic_energy": "S 97%", "motion": "stretches Hf–S"}, {"frequency_cm-1": 324, "symmetry": "B3u (∥ a)", "relative_intensity": 0, "raman_active": false, "kinetic_energy": "S 89%", "motion": "stretches Hf–S"}, {"frequency_cm-1": 342, "symmetry": "B1u (∥ c)", "relative_intensity": 4, "raman_active": false, "kinetic_energy": "S 99%", "motion": "stretches Hf–S"}, {"frequency_cm-1": 347, "symmetry": "Ag", "relative_intensity": null, "raman_active": true, "kinetic_energy": "S 95%", "motion": "stretches Hf–S"}, {"frequency_cm-1": 350, "symmetry": "B3u (∥ a)", "relative_intensity": 2, "raman_active": false, "kinetic_energy": "S 91%", "motion": "stretches Hf–S"}, {"frequency_cm-1": 360, "symmetry": "B2g", "relative_intensity": null, "raman_active": true, "kinetic_energy": "S 90%", "motion": "stretches Hf–S"}]}, "structure": {"cell": {"a": 8.785, "b": 3.864, "c": 14.423}, "sites": [["Ba", "4c", 0.0638, 0.25, 0.1751], ["Hf", "4c", 0.3364, 0.25, 0.9418], ["S", "4c", 0.2185, 0.25, 0.7897], ["S", "4c", 0.3269, 0.25, 0.5049], ["S", "4c", 0.4793, 0.25, 0.1022]], "relaxed_in": "r²SCAN", "starting_structure": "a calculated one from the Materials Project"}, "ground_state": {"method": "r²SCAN", "program": "dft", "energy_above_hull_meV_per_atom": 0, "magnetic_order": "none"}, "notes_on_the_results": {"notes": ["The Born charges, as means over directions and each element's atoms, are 2.86 for Ba, 4.84 for Hf and −2.57 for S. A line's dipole needn't follow from the mean Born charges, since their principal values run from 2.28 to 3.30 for Ba, from 3.01 to 6.73 for Hf and from −3.94 to −1.40 for S."]}, "run_times": {"this_property": ["r²SCAN DFPT Γ-point phonons, permittivity and Born charges with their ground state (20 atoms, 48 k-points, further k-points of its own for the field's response): 4.1 min on 16 vCPUs (Intel Xeon)."]}}